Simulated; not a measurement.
{"material": "amorphous Ge₈S₆₅Te₂₇", "nominal_atomic_percent": {"Ge": 8.0, "S": 65.0, "Te": 27.0}, "how_its_cells_were_made": "A learned potential (a NEP) cooled 6 melts of about 100 atoms (starting temperature 1200 K) at 0.7 K/ps, under 0.3 GPa, and another, PET-MAD, annealed them. VASP, in r²SCAN+rVV10 without spin, then relaxed each glass's atoms and volume at 0 K. The melts were cooled under a load, which was chosen to bring six trial glasses near their measured densities. So fast a quench leaves more disorder than a real glass has, and the composition may really crystallise or unmix.", "cell": "Number 4 of 6. One cell's values scatter about the glass's.", "atoms_in_the_cell": {"Ge": 8, "S": 65, "Te": 27}, "structure": {"method": "A learned potential's quench, last relaxed in r²SCAN+rVV10 by our DFT code.", "cubic_cell_side_angstrom": 14.14, "positions_angstrom": {"Ge": [[7.12, 14.06, 9.76], [4.61, 10.64, 0.0], [2.85, 2.56, 4.29], [13.86, 3.52, 0.06], [6.26, 7.51, 0.47], [12.87, 12.21, 13.86], [1.09, 0.63, 13.16], [2.12, 4.71, 2.47]], "S": [[11.76, 4.03, 0.57], [6.57, 9.61, 13.81], [0.98, 3.8, 4.17], [9.75, 6.88, 10.29], [0.25, 1.52, 0.89], [6.07, 13.3, 4.43], [5.22, 12.74, 0.66], [3.59, 3.03, 2.2], [13.92, 4.64, 7.2], [13.03, 12.42, 8.53], [11.45, 13.57, 12.76], [13.04, 12.13, 1.88], [5.12, 12.63, 6.03], [9.25, 10.03, 3.36], [3.52, 8.85, 11.85], [12.74, 0.82, 4.1], [7.51, 2.27, 7.35], [8.59, 9.66, 6.49], [3.72, 2.66, 10.32], [8.59, 4.49, 2.36], [1.05, 5.24, 0.61], [6.73, 9.94, 5.72], [1.02, 0.72, 6.28], [12.47, 10.09, 13.16], [3.69, 10.85, 12.09], [1.85, 1.06, 8.09], [3.53, 11.45, 5.36], [2.69, 7.41, 8.71], [8.26, 12.76, 1.84], [6.67, 3.95, 2.54], [6.47, 7.61, 2.71], [3.51, 9.43, 1.44], [11.71, 1.18, 7.25], [9.15, 1.24, 4.41], [0.71, 12.63, 12.88], [12.88, 11.24, 10.15], [9.26, 12.43, 8.03], [7.83, 6.24, 13.66], [5.03, 6.88, 5.8], [9.39, 13.86, 9.47], [2.39, 0.42, 4.74], [9.69, 10.58, 11.45], [14.1, 1.51, 11.47], [3.12, 6.59, 3.22], [4.38, 3.12, 5.8], [3.53, 13.86, 0.88], [11.99, 8.58, 3.09], [12.61, 7.37, 1.55], [6.74, 1.27, 11.54], [9.4, 11.4, 0.8], [13.98, 3.53, 11.94], [7.47, 3.9, 8.72], [5.37, 8.2, 11.1], [3.29, 3.75, 12.01], [14.06, 10.26, 5.79], [6.35, 12.1, 10.12], [3.34, 0.73, 13.18], [10.58, 2.63, 8.12], [4.49, 6.29, 14.08], [12.55, 5.28, 8.6], [6.12, 0.95, 7.98], [2.61, 5.56, 11.28], [12.3, 2.2, 5.46], [11.79, 3.6, 9.49], [6.2, 7.26, 7.44]], "Te": [[4.51, 6.28, 9.82], [3.47, 5.11, 6.85], [0.58, 9.54, 9.93], [11.68, 7.35, 5.17], [8.15, 5.82, 7.46], [10.6, 13.94, 3.11], [12.02, 11.2, 6.66], [9.23, 12.5, 12.69], [0.46, 9.09, 13.55], [13.4, 6.76, 11.94], [6.57, 1.75, 1.29], [0.05, 7.89, 6.52], [10.75, 6.93, 12.51], [9.04, 1.67, 0.31], [8.85, 7.59, 2.91], [1.36, 8.11, 3.78], [11.96, 5.17, 2.7], [8.6, 2.77, 11.85], [1.64, 3.48, 8.79], [8.44, 10.3, 9.03], [7.02, 11.02, 3.46], [3.5, 9.65, 7.07], [5.99, 4.74, 12.79], [9.9, 3.52, 4.31], [2.36, 11.35, 8.95], [10.76, 8.55, 8.86], [1.24, 10.69, 1.78]]}}, "density": {"method": "The volume that VASP's r²SCAN+rVV10 gave after the learned potential's quench.", "known_error": "It was about 4% under the measured density in 32 chalcogenide glasses and films.", "g_per_cm3": 3.59}, "thermal_conductivity": {"method": "Calculated by the harmonic theory of Allen and Feldman, in r²SCAN+rVV10 without spin, by our plane-wave PAW DFT code. That relaxed the cell's atoms again at its volume, to 0.003 eV/Å, and found its force constants by perturbation theory, at 300 eV and Γ. They were interpolated to 4×4×4 wavevectors. The long-ranged forces of the Born charges are left out in this cell, where the filled and empty levels at that k-point, which may be a defect's, lie within 0.5 eV, and the levels there are smeared by 0.05 eV. A mode's diffusivity sums its couplings to the others by the heat flux, and we gave that sum's delta function a Gaussian's standard deviation of 0.48 meV, which is four spacings of the lower half of the modes. The modes have Bose–Einstein statistics, and the structure is frozen at every temperature. Anharmonicity, the long free paths of sound waves, any electrons' heat and a film's interfaces are left out.", "known_error": "It usually reads low, and it failed its check on changes. For about 35 chalcogenide glasses and films at room temperature, it gave a median of about 0.75 of the measured value, and 0.6 to 1.15 for eight in ten. Most bulk selenides read about 0.7, as did Ge₂Sb₂Te₅, the best-measured film, while one laboratory's films and two Te-rich glasses mostly read high. It followed the changes among bulk Ge–Ga–Se glasses, but among like tellurides it did worse than assuming none. Other temperatures are unchecked, and many such glasses soften or crystallise below 600 K.", "cautions": ["Some of these results are doubtful; see the notes after them."], "at_300_k_w_per_m_k": 0.157, "along_x_y_and_z_at_300_k_w_per_m_k": [0.147, 0.161, 0.162], "by_temperature_w_per_m_k": {"100 K": 0.141, "150 K": 0.15, "200 K": 0.154, "250 K": 0.156, "300 K": 0.157, "400 K": 0.158, "500 K": 0.158, "600 K": 0.159}, "notes_on_the_results": {"cautions": ["In this cell, some interpolated modes away from Γ are imaginary, and are left out."]}}, "run_times": ["r²SCAN+rVV10 relaxation, perturbation theory and Allen–Feldman sums in our DFT code (100 atoms): 633 s on 16 vCPUs (AMD EPYC)."]}